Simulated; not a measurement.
{"formula": "ScAuGa2", "space_group": "Cmcm", "property": "Bader charges", "method": {"name": "r²SCAN, with Bader's analysis of the density", "program": "our DFT code", "known_error": "In our tests on over 100 crystals, our DFT code's and VASP's mean charges of an element differed by 0.01 e in the median, and by about 0.3 e at most, in perchlorates, where our DFT code's match a calculation with all the electrons."}, "notes": ["A Bader charge is not an oxidation state: in a salt it's usually smaller, and in an alloy it also counts how the atoms share the space.", "Our own script averages the atoms' charges, and gives any maximum of the density on a bond between two like atoms of a non-metal or metalloid to those atoms.", "Electrons between the atoms, as in an electride, count as an atom's unless the density has a maximum there.", "The values leave out spin–orbit coupling."], "values": {"mean_charges_e": {"Sc": 1.56, "Au": -1.43, "Ga": -0.07}, "mean_basin_volumes_Å3": {"Sc": 11.9, "Au": 24.5, "Ga": 16.9}}, "structure": {"cell": {"a": 4.292, "b": 10.034, "c": 6.529}, "sites": [["Sc", "4c", 0, 0.0833, 0.25], ["Au", "4c", 0, 0.7943, 0.25], ["Ga", "8f", 0, 0.3798, 0.0483]], "relaxed_in": "r²SCAN", "starting_structure": "a calculated one from the Alexandria database"}, "ground_state": {"method": "r²SCAN", "program": "our DFT code", "energy_above_hull_meV_per_atom": 4, "magnetic_order": "none"}, "run_times": {"this_property": ["Our DFT code, r²SCAN single point with Bader charges (8 atoms, 600 k-points): 24 s on 4 vCPUs (AMD EPYC)."]}}